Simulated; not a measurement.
{"formula": "CaLa3Sn2", "space_group": "Ibam", "property": "magnetic moments under pressure", "method": {"name": "r²SCAN, from cells of slightly less and more volume with the shape and atoms relaxed, at 0 K", "program": "dft", "known_error": "In our tests of r²SCAN on three strongly magnetic metals, the net moment's fall with pressure was within 12% of the measured one in two of them, but three times too small in YFe₂, and in 29 crystals whose d ln m/d ln V was 1 or more, another meta-GGA found no magnetic order in half, and typically differed by a factor of two in the rest."}, "notes": ["The values leave out spin–orbit coupling.", "The remaining notes are on the crystal's structure and ground state.", "r²SCAN can give a metal moments that are too large, or that the real one lacks, and can choose the wrong order."], "values": {"log_moment_slope_with_log_volume": 0.22, "hydrostatic_bulk_modulus_GPa": 44.2}, "structure": {"cell": {"a": 6.824, "b": 17.801, "c": 6.723}, "sites": [["Ca", "4a", 0, 0, 0.25], ["La", "4b", 0.5, 0, 0.25], ["La", "8j", 0.2493, 0.3194, 0], ["Sn", "8j", 0.2462, 0.132, 0]], "relaxed_in": "r²SCAN", "starting_structure": "a calculated one from the Alexandria database"}, "ground_state": {"method": "r²SCAN", "program": "dft", "energy_above_hull_meV_per_atom": 18, "magnetic_order": "ferromagnetic"}, "notes_on_the_results": {"notes": ["With 2% less and more volume (steps of 0.02 in ln V), and the shape and atoms relaxed, in the same magnetic order, the pressure changes by +0.92 and −0.85 GPa, which is a bulk modulus of 44.2 GPa. Each 1% of volume changes a by 0.40%, b by 0.23% and c by 0.37%.", "The integral of the spin density's size, which is 0.53 μB per atom, changes by −0.46% when squeezed and by +0.41% when stretched, so d ln m/d ln V is 0.22. The net moment changes by −0.009 and +0.008 μB per formula unit."]}, "run_times": {"this_property": ["r²SCAN relaxation in a fixed cell, 6 runs (12 atoms, 240 k-points, spin-polarised): from 37 s to 2.0 min (both of those: 3 steps) on 16 vCPUs, summing to 8.7 min."]}}